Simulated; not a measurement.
{"formula": "La2O2S", "space_group": "P-3m1", "property": "relaxed structure and ground state", "method": {"name": "r²SCAN+rVV10", "program": "dft", "in_general": "The crystal is relaxed with density functional theory in a plane-wave PAW code, using r²SCAN+rVV10, with spin. That is r²SCAN, a meta-GGA functional, with the nonlocal rVV10 term for dispersion forces. DFT starts from a learned potential's guess (PET-MAD or PET-OMat) where that lies near the starting structure, and from the starting structure too where the guess goes far. A few collinear magnetic orders are tried wherever a moment survives, and the relaxation keeps the starting symmetry unless such an order lowers it. All this is at 0 K, for perfectly ordered crystals, without zero-point energy, spin–orbit coupling or a Hubbard U."}, "structure": {"cell": {"a": 4.045, "c": 6.938}, "sites": [["La", "2d", "1/3", "2/3", 0.2802], ["O", "2d", "1/3", "2/3", 0.6281], ["S", "1a", 0, 0, 0]], "relaxed_in": "r²SCAN+rVV10", "starting_structure": "a measured one from the Crystallography Open Database", "before_relaxation": {"space_group": "P-3m1", "cell": {"a": 4.049, "c": 6.939}, "sites": [["La", "2d", "1/3", "2/3", 0.2793], ["O", "2d", "1/3", "2/3", 0.6287], ["S", "1a", 0, 0, 0]]}}, "values": {"volume_Å3_per_atom": 19.66, "density_g_per_cm3": 5.77, "formation_energy_eV_per_atom": -3.499, "cohesive_energy_eV_per_atom": 6.95, "band_gap_eV": 3.34, "least_direct_gap_eV": 3.54, "magnetic_order": "none"}, "measured": ["Measured at an unlisted temperature: a = 4.049 Å and c = 6.939 Å (Morosin, Acta Crystallographica B 29, 2647, 1973; COD 2106402). The relaxed volume is 0.2% smaller. In the measured cell, the relaxed fractional coordinates put every atom within 0.01 Å of its measured place."], "notes_on_the_results": {"notes": ["Relaxed La₂O₂S: space group P-3m1, 5 atoms in the primitive cell, 19.66 Å³ per atom, 5.77 g/cm³", "Neighbours: La has 4 O (1 at 2.41 and 3 at 2.42 Å) and 3 S at 3.04 Å. O has 4 La (1 at 2.41 and 3 at 2.42 Å). S has 6 La at 3.04 Å. The shortest La–La distance is 3.84 Å.", "Formation energy: −3.499 eV per atom, from double hcp La (space group P6_3/mmc), O₂ molecules and orthorhombic S₈ (space group Fddd).", "Magnetism: no moments survive from a start with parallel spins.", "Band gap (r²SCAN+rVV10): 3.34 eV, indirect, from A to K. The least direct gap is 3.54 eV, at Γ."]}, "run_times": {"this_calculation": ["r²SCAN+rVV10 single point, 2 runs (5 atoms): 5 s (450 k-points) and 6 s (144 k-points, spin-polarised) on 4 vCPUs.", "r²SCAN+rVV10 relaxation (5 atoms, 144 k-points, 5 steps): 8 s on 4 vCPUs (Intel Xeon 6975P-C).", "r²SCAN+rVV10 single point with band energies, 3 runs (5 atoms, 144 k-points): from 4 s (bands at 12 k-points) to 5 s (bands at 83 k-points) on 4 vCPUs, summing to 13 s.", "Together these used 2.1 vCPU-minutes."]}}